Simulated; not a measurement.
{"formula": "SrAl2Cl8", "space_group": "I4_1/acd", "property": "band gap under pressure", "method": {"name": "r²SCAN+rVV10, from cells of slightly less and more volume with the shape and atoms relaxed, at 0 K", "program": "dft", "known_error": "In our tests of r²SCAN on nine mostly stiff crystals without moments, the gap's dE/d ln V was on average 1.0 eV from the measured one and its dE/dP 7 meV per GPa, though a soft crystal's error per GPa can be many times that."}, "notes": ["The remaining notes are on the crystal's structure and ground state.", "A real form can lie above another if it is made at high pressure or temperature. DFT can also misrank two forms, as r²SCAN puts rutile above anatase, and hcp Co above bcc.", "The gap of a halide in r²SCAN+rVV10 is typically 25 to 35% too narrow, by our tests."], "caution": "Some of these results are doubtful; see the notes after them.", "structure": {"origin_choice": 2, "cell": {"a": 11.23, "c": 20.576}, "sites": [["Sr", "8b", 0, 0.25, 0.125], ["Al", "16e", 0.0346, 0, 0.25], ["Cl", "32g", 0.0708, 0.0064, 0.8365], ["Cl", "32g", 0.0931, 0.1085, 0.0124]], "relaxed_in": "r²SCAN+rVV10", "starting_structure": "a calculated one from the Materials Project"}, "values": {"gap_slope_with_pressure_meV_per_GPa": 104, "gap_slope_with_log_volume_eV": -1.46, "least_direct_gap_slope_with_log_volume_eV": -1.29, "hydrostatic_bulk_modulus_GPa": 14.0}, "ground_state": {"method": "r²SCAN+rVV10", "program": "dft", "energy_above_hull_meV_per_atom": 11, "band_gap_eV": 6.32, "magnetic_order": "none"}, "notes_on_the_results": {"notes": ["With 2% less and more volume (steps of 0.02 in ln V), and the shape and atoms relaxed, the pressure changes by +0.30 and −0.26 GPa, which is a bulk modulus of 14.0 GPa. Each 1% of volume changes a by 0.40% and c by 0.20%.", "The r²SCAN+rVV10 gap changes by +30 meV when squeezed and by −29 meV when stretched, so dE/d ln V is −1.46 eV and dE/dP is 104.4 meV per GPa.", "The least direct gap changes by +26 meV when squeezed and by −26 meV when stretched, so its dE/d ln V is −1.29 eV and its dE/dP is 91.8 meV per GPa.", "Its elastic constants didn't settle whether the structure is mechanically stable, and these results are for it with its symmetry kept.", "The remaining notes are on the crystal's structure and ground state.", "The crystal lies 11 meV per atom above another structure of this formula, one from the Materials Project in space group P2/c."]}, "run_times": {"this_property": ["r²SCAN+rVV10 relaxation in a fixed cell, 5 runs (44 atoms, 32 k-points): from 19 s (1 step) to 51 s (5 steps) on 16 vCPUs (AMD EPYC), summing to 2.7 min.", "r²SCAN+rVV10 single point with band energies, 3 runs (44 atoms, 2×2×2 k-mesh, bands at 10 k-points): 17 to 20 s each on 16 vCPUs (AMD EPYC), summing to 57 s.", "Together these used 58 vCPU-minutes."]}}